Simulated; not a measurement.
{"step": "hfac* → CF3C(O)CC(CF3)O* + H*", "abbreviations": {"hfac": "hexafluoroacetylacetonate, C5HO2F6"}, "face": "Rh(111)", "about": "Part of a network of reactions for the thermal atomic layer deposition of Rh on itself. The slab was cut from the crystal at rev-vdW-DF2's lattice (a = 3.811 Å), and is 6.6 Å thick, with its lowest 50% of atoms held. In rev-vdW-DF2's tests of this slab with Cl, CO and an adatom, a finer k-mesh than the energies' moved an energy of adsorption by up to 0.01 eV (0.6%), a wider cell (where the site was the same) by 0.04 eV (2.1%), and more held layers by 0.06 eV (3.0%), where the percentages are of those energies' mean size. The clean slab has no moment in rev-vdW-DF2, but r²SCAN+rVV10 has a magnetic state that is 3 meV an atom lower, which isn't used.", "method": "Plane-wave PAW DFT in our DFT code. rev-vdW-DF2 made the structures and vibrations, from starts that learned potentials proposed, and r²SCAN+rVV10, optB88-vdW and RPBE are single points on those structures. optB88-vdW is close kin to rev-vdW-DF2, so their agreement shows little, and RPBE has no dispersion, so it binds large fragments too weakly. A star marks what is adsorbed. Each fragment is alone in its cell on a clean face, where a film that grows is crowded and rough. Energies are electronic, with no zero-point energy unless they say so. The slab is Rh100, with its lowest 50 atoms held, in a cell of 1.57 nm² by 25 Å, with a dipole correction. Its k-mesh is 2×2 shifted for structures and 3×3 for energies, which are extrapolated from a Gaussian smearing of 0.2 eV. Each energy had a search for lower electronic states. rev-vdW-DF2's also tested for a magnet, and the other methods have spin only where it found one. Wavenumbers are with the slab held still, so by the reduced mass the stretch of a bond to one of its atoms is too low, by up to about half where that atom is much the lighter. Reactants and products are each at their lowest found, and apart, from runs that aren't among those timed here. Atoms count as bonded within 1.22 times the sum of their covalent radii plus 0.1 Å, and hollows of different stacking aren't told apart.", "search": "The learned potential PET-MAD began 18 scans and 40 guesses with the bonds half made, and refined the lowest, which it also tried at 24 other places. Another learned potential climbed from 32 copies of the lowest tops. DFT tried 4 of the lowest paths, and a lower one may exist. Moves between sites and conformers are taken to be faster than the step. One calculator jumped between all these structures, which is the likely cause of any warning on its trajectory's energy.", "known_errors": ["Against 15 barriers of small molecules on Ru, Rh, Ir and NiAl, derived from measurements (three are those of functionals that match molecular beams, one of them RPBE), the mean absolute error was 0.41 eV (46% of the mean size) in rev-vdW-DF2, 0.50 (55%) in r²SCAN+rVV10, 0.35 (39%) in optB88-vdW and 0.16 (18%) in RPBE. On average rev-vdW-DF2 put the 7 from the gas 0.56 eV (77%) too low, the 5 splittings on the surface 0.29 eV (31%) too low and the 3 recombinations 0.28 eV (22%) too high. In rev-vdW-DF2, 29 differences between them of over 0.2 eV (0.87 on average) were 58% off, and 86% had the right sign. So rev-vdW-DF2 missed our pass mark (0.2 eV and 25%, with differences under 50% off and 85% right in sign). RPBE met it. Trends between faces are barely tested. No measured case had a halogen, a precursor or a large ligand, or was on Mo or a silicide.", "A random 162 steps were searched again on PET-MAD alone, about three times as hard and from another seed. In rev-vdW-DF2 its top was over 0.1 eV lower (about 14% of a typical barrier) in 24, and that much higher in 11. Only 10 of the lower ones were converged saddles that lead to the products, and those were at most 0.5 eV lower.", "As a test of the program alone, VASP made r²SCAN+rVV10 single points on the same structures for 1099 steps of smaller fragments without spin. Its barriers differed from our DFT code's by a mean 0.004 eV (0.6% of their mean size), and by at most 0.03."], "outcome": "The top is a saddle that was converged on DFT's forces, with a negative curvature along its mode. DFT relaxations from its two sides gave the structures before and after it. Those could stop at 0.05 eV/Å, so either may be a shelf and no true minimum.", "top_above_the_reactants_eV": {"rev-vdW-DF2": 0.84, "r²SCAN+rVV10": 0.91, "optB88-vdW": 0.94, "RPBE": 0.83, "range": "0.11 eV, 12% of their mean size (0.10 eV without RPBE)"}, "reaction_energy_eV": {"rev-vdW-DF2": 0.19, "r²SCAN+rVV10": 0.27, "optB88-vdW": 0.23, "RPBE": -0.14, "range": "0.41 eV, 198% of their mean size (0.08 eV without RPBE)", "signs": "differ, but only by RPBE's"}, "rates": {"about": "By transition-state theory, at kT/h over the highest in free energy of the top and the two sides, with no tunnelling, diffusion or count of equivalent paths. Where two fragments meet, a constant is per site, and is to be multiplied by both coverages. The adsorbate's atoms vibrate harmonically on a rigid slab, with imaginary modes and those under 50 cm⁻¹ raised to that, which understates the entropy of what is loosely bound.", "°C": [200, 300, 400], "forward": {"rev-vdW-DF2_zero_point_change_to_the_top_eV": -0.17, "rev-vdW-DF2_prefactor_over_the_top_at_300_°C_per_s": "1.9e+13", "log10_rate_constant_per_s": {"rev-vdW-DF2": [6.0, 7.4, 8.3], "r²SCAN+rVV10": [5.3, 6.8, 7.8], "optB88-vdW": [5.0, 6.5, 7.6], "RPBE": [6.2, 7.5, 8.4], "range": [1.2, 1.0, 0.8], "range_without_RPBE": [1.0, 0.9, 0.7]}}, "backward": {"rev-vdW-DF2_zero_point_change_to_the_top_eV": -0.05, "rev-vdW-DF2_prefactor_over_the_top_at_300_°C_per_s": "5.1e+12", "log10_rate_constant_per_s": {"rev-vdW-DF2": [6.3, 7.4, 8.3], "r²SCAN+rVV10": [6.4, 7.5, 8.4], "optB88-vdW": [5.6, 6.9, 7.8], "RPBE": [2.9, 4.7, 5.9], "range": [3.5, 2.8, 2.5], "range_without_RPBE": [0.8, 0.6, 0.6]}}}, "in_rev-vdW-DF2": {"apart": {"hfac*": "O to 1 Rh; C to 1 Rh (×3); O to 2 Rh", "H*": "H to 3 Rh", "CF3C(O)CC(CF3)O*": "O to 1 Rh (×2); C to 2 Rh"}, "along_the_path": {"before": {"eV_against_the_top_on_the_structures_mesh": -0.6, "parting_C3–H4_Å": 1.11, "bonded": "O to 1 Rh (×2); C to 1 Rh (×2); C to 2 Rh"}, "top": {"eV_against_the_top_on_the_structures_mesh": 0.0, "parting_C3–H4_Å": 1.66, "bonded": "O to 1 Rh (×2); C to 1 Rh (×2); C to 3 Rh; H to 1 Rh"}, "after": {"eV_against_the_top_on_the_structures_mesh": -0.52, "parting_C3–H4_Å": 3.17, "bonded": "O to 1 Rh (×2); C to 1 Rh (×2); C to 3 Rh; H to 3 Rh"}}, "at_the_top": {"bonds_to_the_slab_Å": {"O1–Rh(s)": [2.02], "C2–Rh(s)": [2.25], "C3–Rh(s)": [2.09, 2.14, 2.54], "H4–Rh(s)": [1.61], "C5–Rh(s)": [2.1], "O6–Rh(s)": [2.06]}, "own_bonds_Å": {"O1–C2": 1.32, "C2–C3": 1.46, "C3–C5": 1.51, "C5–O6": 1.34, "C5–C7": 1.54, "C7–F8": 1.36, "C7–F9": 1.35, "C7–F10": 1.35, "C2–C11": 1.54, "C11–F12": 1.35, "C11–F13": 1.36, "C11–F14": 1.34}, "bader_charge_e": -1.05, "bader_charges_e": {"O1": -0.98, "C2": 0.65, "C3": -0.2, "C5": 0.6, "O6": -0.93, "C7": 1.75, "F8": -0.64, "F9": -0.61, "F10": -0.64, "C11": 1.78, "F12": -0.61, "F13": -0.63, "F14": -0.63}, "work_function_eV": {"clean": 5.42, "with_it": 5.86}, "d_band_centre_of_the_bonded_atoms_when_clean_eV": -1.77, "largest_move_of_a_slab_atom_Å": 0.2, "wavenumbers_cm-1": "810i 33 46 50 58 65 77 118 166 172 182 225 236 292 303 364 389 454 456 488 501 505 520 559 568 611 644 675 693 737 800 983 1055 1067 1079 1097 1131 1136 1194 1206 1256 1877", "structure_Å": "O1 0.00 0.00 2.02; C2 0.71 1.11 2.13; C3 2.08 1.18 1.65; H4 2.64 -0.38 1.79; C5 3.15 2.19 1.97; O6 2.85 3.50 1.98; C7 4.14 1.84 3.10; F8 4.56 0.55 3.03; F9 3.54 2.00 4.30; F10 5.23 2.63 3.07; C11 0.11 2.00 3.24; F12 0.32 1.41 4.44; F13 -1.23 2.11 3.06; F14 0.61 3.25 3.30; Rh(s) -0.30 -0.38 0.05; Rh(s) 0.97 1.97 0.06; Rh(s) 2.47 -0.34 0.19; Rh(s) 3.84 1.97 0.00; Rh(s) 2.44 4.27 0.12"}}, "notes": ["Whatever has over nine atoms other than H is in a wider cell than the rest. Each energy is taken against its own cell's clean slab."], "run_times": ["a search for a fragment's poses with the learned potential PET-MAD (114 atoms): 926 s on 16 vCPUs (AMD EPYC).", "a search for a step's saddles with the learned potential PET-MAD (114 atoms): 1,507 s on 16 vCPUs (Intel Xeon).", "rev-vdW-DF2 search for a saddle and its ends in our DFT code, with the learned potential PET-MAD choosing the steps, 2 runs (114 atoms): 1,558 to 2,093 s each on 16 vCPUs (Intel Xeon).", "rev-vdW-DF2 relaxation of a slab in our DFT code (100 atoms): 59 s on 16 vCPUs (AMD EPYC).", "rev-vdW-DF2 single point on a slab in our DFT code, with a search for lower electronic states, 3 runs (100 to 114 atoms): 37 to 1,207 s each on 16 vCPUs (AMD EPYC).", "r²SCAN+rVV10 single point on a slab in our DFT code, with a search for lower electronic states, 2 runs (100 to 114 atoms): 352 to 775 s each on 16 vCPUs (AMD EPYC, Intel Xeon).", "optB88-vdW single point on a slab in our DFT code, with a search for lower electronic states, 2 runs (100 to 114 atoms): 75 to 230 s each on 16 vCPUs (AMD EPYC).", "RPBE single point on a slab in our DFT code, with a search for lower electronic states, 2 runs (100 to 114 atoms): 57 to 241 s each on 16 vCPUs (AMD EPYC, Intel Xeon).", "searches for saddles and their ends with a learned potential, and not DFT (114 atoms): 22 s on one shared H100.", "rev-vdW-DF2 force constants of an adsorbate by finite differences in our DFT code, 3 runs (114 atoms): 1,429 to 3,964 s each on 16 vCPUs (Intel Xeon)."]}